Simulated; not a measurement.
{"formula": "NiAu7", "space_group": "Fm-3m", "property": "relaxed structure and formation energy", "method": {"name": "r²SCAN", "program": "dft", "known_error": "On alloys and other crystals with few anions or none in our tests, it missed measured formation enthalpies by 0.05 eV per atom and volumes by 1.5% on average. Its competing phases and elements may have used any of our builds. Put on one zero, their energies agreed within 0.13 meV per atom in nine of ten, but about one magnetic run in fifty ended in another state."}, "notes": ["A learned potential took the relaxation's first steps, and DFT finished it. No distortion of lower symmetry was looked for, except any that an order of spins or orbitals brings, so the crystal may be unstable against one.", "The values with spin–orbit coupling rest on a further run, with no atom moved. All the others leave it out.", "The hull is built from a list of measured and predicted phases of these elements, in the same method. Most of those were relaxed by a learned potential and then loosely by DFT, which in a few left the potential's cell as it was.", "In our tests the cohesive energies of 22 transition metals missed by 0.4 eV per atom on average, and a compound carries its elements' errors in proportion.", "The states at the Fermi level are averaged over about 0.1 eV.", "A label such as Au1 counts that element's sites, in the structure's order.", "The formation energy is relative to ferromagnetic fcc Ni and fcc Au.", "Our list of phases has no other structure of this formula, so none was compared."], "structure": {"cell": {"a": 8.119}, "sites": [["Ni", "4a", 0, 0, 0], ["Au", "4b", 0.5, 0.5, 0.5], ["Au", "24d", 0, 0.25, 0.25]], "relaxed_in": "r²SCAN", "before_relaxation": {"source": "a calculated one from the Alexandria database", "space_group": "Fm-3m", "cell": {"a": 8.22}, "sites": [["Ni", "4a", 0, 0, 0], ["Au", "4b", 0.5, 0.5, 0.5], ["Au", "24d", 0, 0.25, 0.25]]}}, "values": {"formation_energy_eV_per_atom": 0.073, "energy_above_hull_meV_per_atom": 73, "cohesive_energy_eV_per_atom": 3.5, "band_gap_eV": 0.0, "states_at_fermi_level_per_eV_per_atom": 0.34, "unenhanced_sommerfeld_coefficient_mJ_per_K2_per_mol_of_atoms": 0.8, "density_g_per_cm3": 17.84, "volume_Å3_per_atom": 16.72, "magnetic_order": "none", "formation_energy_with_spin_orbit_eV_per_atom": 0.063, "band_gap_with_spin_orbit_eV": 0.0, "states_at_fermi_level_with_spin_orbit_per_eV_per_atom": 0.38, "dimensions_of_bonding": 3, "is_polar": false, "nearest_neighbours_Å": {"Au–Au": 2.87, "Ni–Au": 2.87}, "neighbours": {"Ni": "12 Au at 2.87 Å [cuboctahedron]", "Au1": "12 Au at 2.87 Å [cuboctahedron]", "Au2": "2 Ni at 2.87 Å and 10 Au at 2.87 Å [cuboctahedron]"}, "lowest_mixture_of_other_formulas": [{"formula": "Au", "share_of_atoms": 0.875}, {"formula": "Ni", "share_of_atoms": 0.125}], "energy_above_that_mixture_meV_per_atom": 73}, "notes_on_the_results": {"notes": ["No lower state came from starting with parallel or opposed spins. The first, coarse run had moments, which died in the relaxation."]}, "run_times": {"relaxation_and_ground_state": ["The learned potential PET-OMat, first guess at the structure, which DFT may not use (8 atoms): 7 s on 4 vCPUs (Intel Xeon).", "r²SCAN single point, 7 runs: from 6 s (8 atoms, 9×9×9 k-mesh) to 28 s (16 atoms, 108 k-points, spin-polarised, light settings) on 4 vCPUs, summing to 96 s.", "r²SCAN relaxation, 2 runs (8 atoms, 7×7×7 k-mesh, spin-polarised, 5 steps): 12 to 31 s each on 4 vCPUs.", "r²SCAN single point (8 atoms, 6×6×6 k-mesh, spin-polarised, light settings): 15 s on 4 vCPUs (Intel Xeon 6975P-C).", "r²SCAN single point with band energies (8 atoms, 7×7×7 k-mesh, bands at 72 k-points): 10 s on 4 vCPUs (Intel Xeon Platinum 8488C).", "r²SCAN single point with density of states (8 atoms, 5×5×5 k-mesh, 10×10×10 k-mesh for the density of states): 12 s on 4 vCPUs (Intel Xeon 6975P-C).", "r²SCAN+SOC single point with density of states (8 atoms, 5×5×5 k-mesh, 10×10×10 k-mesh for the density of states): 38 s on 4 vCPUs (Intel Xeon Platinum 8375C).", "Together these used 15 vCPU-minutes."]}}